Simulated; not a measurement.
{"property": "adsorption energy", "adsorbate": "Ti(NMe2)4", "adsorbate_name": "tetrakis(dimethylamido)titanium", "adsorbate_formula": "C8H24N4Ti", "surface": "bare Al(111)", "series": ["Adsorption of compounds of Ti on bare Al(111), changing the ligands", "Adsorption of the compounds M(NMe2)4 on bare Al(111), changing the central atom M", "Adsorption of Ti(NMe2)4 on the close-packed faces of bare metals, changing the metal"], "definition": "The energy of the slab with one adsorbate, less those of the relaxed clean slab and the free adsorbate, so that a negative one means binding. It has no zero-point, thermal or spin–orbit term.", "method": "Plane-wave PAW DFT, with a dipole correction and Gaussian smearing of 0.2 eV, extrapolated to none. r²SCAN+rVV10 relaxed the slabs at a cutoff of 570 eV with a shifted 2×2 mesh, and their energies are single points with a Γ-centred 3×3 mesh. rev-vdW-DF2 and vdW-DF2 each relaxed the lowest structure and its references again, with no search of its own (so a looser form may be lower in it) and with the slab scaled to its own lattice, at 510 eV (570 for vdW-DF2). The free adsorbate is in a box, at Γ with 0.01 eV of smearing, relaxed from a conformer that the learned potential OrbMol chose. The DFT code's cutoffs are the middle of a smooth edge, and its single points have its search for lower electronic states. The slab's runs have no spin, and that with the adsorbate was tested for a magnetic state.", "slab": "The slab was cut from the bulk crystal, with 4 atomic layers. The lowest 2 are held at the bulk's places. Its cell has 64 Al, and one adsorbate on one side, which is 0.91 per nm².", "search": "The learned potential PET-MAD with D3 and another learned potential proposed poses from 240 starts and 48 further moves. DFT took a few steps in 10 trials, and went on to relax 2. The search was for the whole molecule, and didn't look for its reactions, whose products may lie much lower. Starts were put in contact, so a barrier may lie between the gas and a structure here.", "known_errors": "Against 16 measured energies of NH₃ and small organic molecules on Cu, Ag, Au and Pt, r²SCAN+rVV10 failed our check. It missed them by 0.22 eV on average (31% of their mean), always binding too strongly, and changes between like cases by 0.22 eV (42%). The other methods' errors in the energies were 11% in rev-vdW-DF2, 34% in vdW-DF2 and 55% in RPBE (4 cases). None of those adsorbates had Ti. Against the RPA on its own structures, on Cu, Ru, Mo and TiN, r²SCAN+rVV10 bound molecules more strongly by 0.42 eV on average (44%, in 38 cases), and atoms and radicals by 0.45 eV (12%, in 17). rev-vdW-DF2 did so by 21% and 13%. In 70 random cases, two searches that were at least as thorough as this one differed by over 0.05 eV in five (by up to 1.2 eV, or about 50%), and in a sixth only one of them found a minimum with the molecule whole. So a lower structure is missed in a few per cent or more. In 25 cases, 1.3 to 2 times the area moved the energy by 0.02 eV on average (1%), and 0.19 at most. On ten metallic faces two more held layers moved CO's and O's energies by 0.06 eV on average (2%), and by 0.13 at most.", "doubts": ["Some of these results are doubtful; see the notes after them."], "adsorption_energy_eV": {"r²SCAN+rVV10": -1.3, "rev-vdW-DF2": -1.33, "vdW-DF2": -0.73}, "agreement": "The 3 functionals agree on the sign. They span 0.60 eV, or 46% of r²SCAN+rVV10's value.", "in_r²SCAN+rVV10": {"geometry": {"about": "A bond here is a distance within 0.4 Å of the sum of two covalent radii, or 0.3 Å with H.", "binding": "2 of its N are each bonded to 1 Al of the surface; its Ti is bonded to 2 Al of the surface.", "bonds_to_the_surface": {"adsorbate N (which had bonds to 2 C and 1 Ti) to surface Al": {"ang": [1.97, 1.97], "bond_index_ICOBI": [0.57, 0.57]}, "adsorbate Ti (which had bonds to 4 N) to surface Al": {"ang": [3.12, 3.12], "bond_index_ICOBI": [0.21, 0.2]}}, "height_of_its_lowest_N_over_the_outermost_Al_ang": 2.46, "its_most_changed_bonds_free_and_adsorbed_ang": {"Ti–N": [[1.913, 2.29], [1.913, 2.277], [1.913, 1.914], [1.913, 1.913]], "C–N": [[1.442, 1.475], [1.442, 1.473], [1.447, 1.474], [1.447, 1.473]], "C–H": [[1.1, 1.089], [1.09, 1.1], [1.1, 1.091], [1.101, 1.094]]}, "largest_move_in_the_slab_but_for_H_ang": {"Al": 0.53}, "shortest_distance_to_its_periodic_images_ang": 3.52}, "parts_of_the_energy_eV": {"straining_the_slab": 0.57, "straining_the_adsorbate": 3.31, "between_its_periodic_images_without_the_slab": -0.03, "joining_the_two_in_those_shapes": -5.15}, "rVV10's_term_within_the_whole_eV": -0.85, "bader_charges_e": {"warning": "Some basins in these runs were ill defined or lay off the nuclei, so these charges are less sure than usual.", "net_on_the_adsorbate's_atoms": -0.74, "at_its_closest_bonds_before_and_after": {"adsorbate N (which had bonds to 2 C and 1 Ti)": [-1.22, -1.42], "adsorbate Ti (which had bonds to 4 N)": [2.07, 1.87], "surface Al": [0.01, 0.83]}}, "dipole_of_the_free_adsorbate_debye": 0.01, "work_function_clean_and_covered_eV": [4.17, 2.81], "other_relaxed_structures": [{"binding": "2 of its N are each bonded to 1 Al of the surface.", "closest_bonds": ["adsorbate N (which had bonds to 2 C and 1 Ti) to surface Al, 2.03 Å", "adsorbate N (which had bonds to 2 C and 1 Ti) to surface Al, 2.05 Å"], "energy_from_the_same_zero_eV": -1.07}], "structure": {"about": "In Å, from the slab's nearest atom, with z along the outward normal.", "cell_ang": [[11.281, 0.0, 0.0], [-5.641, 9.77, 0.0], [0.0, 0.0, 31.0]], "adsorbate": ["Ti -2.07 1.20 2.29", "C -0.87 2.25 4.75", "N -1.29 2.56 3.40", "C -0.91 3.91 3.06", "H 0.17 2.55 4.90", "H -1.48 2.80 5.49", "H -0.95 1.19 4.97", "H -1.35 4.64 3.77", "H -1.23 4.18 2.05", "H 0.18 4.03 3.10", "C -0.03 -1.21 2.61", "N -0.08 0.11 1.96", "C 1.05 0.88 2.52", "H 0.96 -1.67 2.47", "H -0.22 -1.12 3.69", "H -0.76 -1.89 2.18", "H 1.05 1.90 2.15", "H 2.00 0.41 2.26", "H 0.99 0.90 3.61", "C -3.26 0.12 4.73", "N -2.84 -0.17 3.38", "C -3.21 -1.53 3.04", "H -3.19 1.19 4.96", "H -2.66 -0.42 5.47", "H -4.31 -0.18 4.88", "H -2.88 -1.80 2.03", "H -2.78 -2.25 3.75", "H -4.30 -1.66 3.07", "C -5.17 1.52 2.53", "N -4.04 2.29 1.97", "C -4.09 3.61 2.61", "H -6.13 1.99 2.26", "H -5.11 1.51 3.63", "H -5.18 0.50 2.17", "H -3.35 4.28 2.19", "H -5.08 4.07 2.47", "H -3.91 3.52 3.69"], "nearest_atoms_of_the_slab": ["Al 0.00 0.00 0.00", "Al -4.12 2.37 0.00", "Al 1.49 2.40 -0.62", "Al -5.59 -0.04 -0.61", "Al -2.76 4.85 -0.60", "Al -1.33 -2.48 -0.61", "Al -6.96 2.39 -0.59", "Al 2.86 -0.04 -0.58", "Al -4.17 -2.50 -0.58", "Al 0.08 4.85 -0.58", "Al -2.77 -0.05 -0.48", "Al -1.33 2.42 -0.48", "Al -5.55 4.83 -0.58", "Al 1.46 -2.46 -0.57"]}}, "as_the_other_functionals_relaxed_it": {"rev-vdW-DF2": {"lattice_longer_by_percent": 1.3, "bond_from_its_N_to_Al_ang": 1.97}, "vdW-DF2": {"lattice_longer_by_percent": 2.6, "binding": "2 of its N are each bonded to 1 Al of the surface.", "bond_from_its_N_to_Al_ang": 1.98}}, "orbital_levels_from_the_vacuum_eV": {"about": "An empty level within 1.2 eV of the vacuum is left out.", "r²SCAN+rVV10": {"free_adsorbate": {"highest_filled": -4.76, "lowest_empty": -1.29}}}, "notes_on_the_results": {"doubts": ["It counts as whole, but has 2 Ti–N bonds stretched by over 18%, and so has gone part of the way to a reaction."]}, "runs_below": "They are those on the slab with its adsorbate, and any that ran out of memory. The references' had like inputs, and are left out with their warnings. The first steps were stopped after six on purpose, which the DFT code can call a failure.", "run_times": ["run in the DFT code that needed more memory, 2 runs: 79 to 425 s each on 8 vCPUs (AMD EPYC, Intel Xeon).", "relaxations with a learned potential, and not DFT (101 atoms): 14 s on one shared H100.", "search for poses with the learned potential PET-MAD-S 1.6.0 and D3 (101 atoms): 1,089 s on 16 vCPUs (Intel Xeon).", "r²SCAN+rVV10 first steps from several poses in the DFT code, 3 runs (101 atoms): 215 to 1,153 s each on 8 vCPUs (AMD EPYC, Intel Xeon).", "r²SCAN+rVV10 relaxation, 2 runs (101 atoms): 90 to 411 s each on 8 vCPUs (Intel Xeon).", "r²SCAN+rVV10 single point (101 atoms): 581 s on 16 vCPUs (Intel Xeon).", "r²SCAN+rVV10 single point (101 atoms): 590 s on 8 vCPUs (Intel Xeon).", "rev-vdW-DF2 relaxation (101 atoms): 234 s on 8 vCPUs (AMD EPYC).", "rev-vdW-DF2 single point (101 atoms): 131 s on 8 vCPUs (Intel Xeon).", "vdW-DF2 relaxation (101 atoms): 582 s on 8 vCPUs (Intel Xeon).", "vdW-DF2 single point (101 atoms): 129 s on 8 vCPUs (Intel Xeon)."]}